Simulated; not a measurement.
{"formula": "FeCO3", "space_group": "R-3c", "property": "the electronic and static permittivities, Born charges and optical vibrations at Γ", "method": {"name": "the dielectric response, starting from the crystal as relaxed in HSE06+D3", "program": "our DFT code", "run_in": "HSE06+D3", "as_run": ["Our DFT code calculated the response to a field and the vibrations at Γ by perturbation theory in HSE06+D3, for the relaxed crystal, in its magnetic order and averaged over that order's domains. The force constants come from a coarser k-mesh than usual, on which soft polar vibrations come out too soft."], "by_quantity": ["birefringence: HSE06+D3, of the electrons alone, at long wavelengths; in size", "refractive index: HSE06+D3, of the electrons alone, at long wavelengths"], "in_general": "Perturbation theory gives the electronic permittivity and, except in most magnets, the Born charges. Where it can't take the ground state's functional, another stands in. Harmonic vibrations give the ions' part. Against measurements, r²SCAN's electronic permittivity was typically 5% off (HSE06's 2%), at worst 31% high or 66% low, and the top frequency 3%. Across 120 crystals, r²SCAN's static permittivity was typically 4% off below 20, and 21% above. Our DFT code gives the electrons' response and force constants. A repeat uses VASP. Our own scripts take slopes where runs give only forces or Berry phases, impose symmetry and sum rules, find the modes, and apply Gonze and Lee's formulas."}, "notes": ["Our DFT code calculated the response to a field and the vibrations at Γ by perturbation theory in HSE06+D3, for the relaxed crystal, in its magnetic order and averaged over that order's domains. The force constants come from a coarser k-mesh than usual, on which soft polar vibrations come out too soft."], "caution": "Some of these results are doubtful; see the notes after them.", "values": {"electronic_permittivity": 3.21, "static_permittivity": 7.6, "refractive_index": 1.791, "birefringence": 0.222, "lowest_optical_vibration_at_Γ_in_cm⁻¹": 187, "highest_vibration_at_Γ_without_the_longitudinal_shift_in_cm⁻¹": 1456, "highest_vibration_at_Γ_with_the_longitudinal_shift_in_cm⁻¹": 1622}, "structure": {"cell": {"a": 4.67, "c": 15.253}, "sites": [["Fe", "6b", 0, 0, 0], ["C", "6a", 0, 0, 0.25], ["O", "18e", 0.2736, 0, 0.25]], "relaxed_in": "HSE06+D3", "starting_structure": "a measured one from the Crystallography Open Database"}, "notes_on_the_results": {"notes": ["Electronic permittivity ε∞, with the ions held: 3.47 in the plane of a and b and 2.69 along c, with a mean of 3.21. Well below the gap and above the vibrations, the mean gives a refractive index of 1.791, and the birefringence is 0.222, with the lower index for a field along c.", "Born charges in e, as means over directions: Fe +2.44, C +2.47 (principal values +0.45, +3.48 and +3.48), O −1.64 (principal values −2.70, −1.43 and −0.78).", "Static permittivity, with the ions free and the cell held: 8.22 in the plane of a and b and 6.38 along c, with a mean of 7.61. Of the 4.40 that the ions add to the mean, 1.32 comes from the vibration at 312 cm⁻¹ (kinetic energy 64% O and 30% Fe), 0.94 from that at 189 cm⁻¹ (58% O and 36% Fe) and 0.90 from that at 216 cm⁻¹ (64% Fe and 36% O). The lowest vibration that adds 0.1 or more is at 187 cm⁻¹ (57% Fe and 41% O), and adds 0.39. The polar vibrations' mean frequency, weighted by what each adds and taken over inverse squares, is 246 cm⁻¹.", "Optical vibrations at Γ, without the longitudinal shift, run from 187 to 1456 cm⁻¹, and number 27. The lowest one's kinetic energy is 57% Fe and 41% O, and the highest one's 74% C and 26% O. With the field that a long polar wave brings, the highest frequency in any direction is 1622 cm⁻¹."], "on_the_method": {"caveats": ["D3's coefficients change steeply with this crystal's size, which may have given it a false cell, energy, modulus or magnetic order."]}}, "run_times": {"this_calculation": ["Our DFT code, HSE06+D3 DFPT Γ-point phonons with their ground state (20 atoms, 18 k-points, spin-polarised): 59 min on 16 vCPUs (AMD EPYC).", "Our DFT code, HSE06 single point (20 atoms, 40 k-points, spin-polarised): 9.0 min on 16 vCPUs (AMD EPYC).", "Our DFT code, HSE06 DFPT permittivity and Born charges with their ground state (20 atoms, 40 k-points, spin-polarised): 15 min on 32 vCPUs (AMD EPYC).", "Together these used 26 vCPU-hours."]}}